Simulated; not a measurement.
{"formula": "SrTiO3", "space_group": "P4mm", "property": "Seebeck coefficient against doping and temperature", "of": {"carriers": "electrons"}, "method": {"name": "Boltzmann equation at a constant relaxation time, on r²SCAN's bands with spin–orbit coupling", "program": "The DFT code and BoltzTraP2 26.3.1"}, "notes": ["BoltzTraP2 interpolated the bands from 273 k-points that symmetry leaves distinct, and misses further points near the edges by about 1 meV.", "Each mass is that of one parabolic band with as many electrons and the same conductivity or Seebeck coefficient.", "The values without an axis are for grains of all orientations side by side.", "While one sign of carrier conducts, the coefficient depends on how the relaxation time changes with energy, and not on its length. The second set of values has scattering in proportion to the density of states, which in doped crystals missed measurements by more, nearly always falling short, and sometimes had the wrong sign.", "Doping only moves the Fermi level in the static crystal's bands, which is crude at 10²¹ per cm³. Phonon drag and polarons are left out, and whether the crystal can be so doped or so heated isn't calculated.", "The remaining notes are on the crystal's structure and ground state.", "The gap in r²SCAN is typically 20 to 30% too narrow, by our tests."], "caution": "Some of these results are doubtful; see the notes after them.", "values": {"net_doping_per_cm3": [1e+18, 1e+19, 1e+20, 1e+21], "seebeck_coefficient_microvolt_per_K": {"300 K": [-522, -327, -161, -79], "600 K": [-666, -469, -283, -136], "900 K": [-742, -544, -350, -175]}, "seebeck_coefficient_with_scattering_by_density_of_states_microvolt_per_K": {"300 K": [-447, -252, -80, -36], "600 K": [-554, -357, -172, -72], "900 K": [-634, -437, -247, -110]}, "seebeck_coefficient_by_axis_microvolt_per_K": {"a": {"300 K": [-517, -322, -153, -70], "600 K": [-650, -452, -266, -124], "900 K": [-726, -528, -334, -164]}, "c": {"300 K": [-629, -439, -294, -113], "600 K": [-783, -584, -384, -175], "900 K": [-813, -614, -415, -209]}}, "conductivity_over_relaxation_time_1e18_per_ohm_m_s": {"300 K": [0.042, 0.41, 3.9, 33], "600 K": [0.037, 0.36, 3.6, 32], "900 K": [0.034, 0.34, 3.3, 31]}, "conductivity_over_relaxation_time_by_axis_1e18_per_ohm_m_s": {"a": {"300 K": [0.06, 0.59, 5.5, 40], "600 K": [0.048, 0.48, 4.6, 37], "900 K": [0.041, 0.41, 4.0, 35]}, "c": {"300 K": [0.0052, 0.053, 0.71, 21], "600 K": [0.013, 0.14, 1.5, 23], "900 K": [0.019, 0.19, 2.0, 24]}}, "fermi_level_above_the_conduction_band_bottom_eV": {"300 K": [-0.09, -0.03, 0.05, 0.2], "600 K": [-0.25, -0.13, 0.0, 0.18], "900 K": [-0.44, -0.26, -0.08, 0.15]}, "conductivity_mass_in_electron_masses": {"300 K": [0.68, 0.68, 0.72, 0.84], "600 K": [0.77, 0.77, 0.79, 0.87], "900 K": [0.84, 0.84, 0.85, 0.9]}, "seebeck_mass_in_electron_masses": {"300 K": [1.2, 1.3, 1.5, 2.7], "600 K": [1.9, 1.9, 2.1, 2.6], "900 K": [2.3, 2.3, 2.3, 2.6]}, "highest_power_factor_over_relaxation_time_1e10_W_per_m_K2_s": {"300 K": 21, "600 K": 60, "900 K": 96}, "doping_at_that_power_factor_per_cm3": {"300 K": 1e+21, "600 K": 1e+21, "900 K": 1e+21}, "seebeck_coefficient_at_that_power_factor_microvolt_per_K": {"300 K": -80, "600 K": -136, "900 K": -175}, "with_a_coefficient_of_at_least_100_microvolt_per_K": {"highest_power_factor_over_relaxation_time_1e10_W_per_m_K2_s": {"300 K": 19}, "doping_at_that_power_factor_per_cm3": {"300 K": 5e+20}, "seebeck_coefficient_at_that_power_factor_microvolt_per_K": {"300 K": -101}}, "gap_of_these_bands_eV": 2.27}, "structure": {"cell": {"a": 3.904, "c": 3.922}, "sites": [["Sr", "1a", 0, 0, 0], ["Ti", "1b", 0.5, 0.5, 0.4965], ["O", "1b", 0.5, 0.5, 0.0161], ["O", "2c", 0.5, 0, 0.516]], "relaxed_in": "r²SCAN", "starting_structure": "a calculated one from the Open Quantum Materials Database"}, "ground_state": {"method": "r²SCAN", "program": "dft", "energy_above_hull_meV_per_atom": 0, "magnetic_order": "none"}, "notes_on_the_results": {"notes": ["The bands have a gap of 2.27 eV, against a gap of 2.28 eV without spin–orbit coupling.", "Within 0.3 eV of their bottom, the conduction bands have minima at Γ (one valley), at Γ (one valley, 0.10 eV higher) and at Γ (one valley, 0.12 eV higher).", "The highest power factor is sought among the dopings of 10¹⁷ to 10²¹ per cm³ that give the coefficient the carriers' own sign, and leave the Fermi level within 0.5 eV of the gap. At 600 and 900 K it is still rising at one of those limits. At 300 K its coefficient is under 100 μV/K in size, so the carriers' own conduction of heat would leave a poor thermoelectric."], "on_the_method": {"known_error": "In our only tests with gaps over 1 eV in r²SCAN, on three oxides and TiCoSb, whose gaps reach 2.2 eV, it fell short of all 14 measured coefficients, typically by a third."}}, "run_times": {"this_property": ["r²SCAN+SOC single point with band energies, 2 runs (5 atoms, 128 k-points): 14 s (bands at 60 k-points) and 15 s (bands at 70 k-points) on 4 vCPUs (AMD EPYC).", "r²SCAN+SOC single point with band energies (5 atoms, 128 k-points, bands at 183 k-points): 11 s on 16 vCPUs (AMD EPYC).", "BoltzTraP2, band interpolation and Boltzmann transport (5 atoms, 14 bands, 273 irreducible k-points): 13 s on 4 vCPUs (AMD EPYC).", "BoltzTraP2, band interpolation and search for valleys (5 atoms, 14 bands, 273 irreducible k-points): 7 s on 4 vCPUs (AMD EPYC).", "Together these used 6.2 vCPU-minutes."]}}